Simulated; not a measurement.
{"formula": "Y2IrGa3", "space_group": "P6_3/mmc", "property": "Bader charges", "method": {"name": "r²SCAN, with Bader's analysis of the density", "program": "our DFT code", "known_error": "In our tests on over 100 crystals, our DFT code's and VASP's mean charges of an element differed by 0.01 e in the median, and by about 0.3 e at most, in perchlorates, where our DFT code's match a calculation with all the electrons."}, "notes": ["A Bader charge is not an oxidation state: in a salt it's usually smaller, and in an alloy it also counts how the atoms share the space.", "Our own script averages the atoms' charges, and gives any maximum of the density on a bond between two like atoms of a non-metal or metalloid to those atoms.", "Electrons between the atoms, as in an electride, count as an atom's unless the density has a maximum there.", "The values leave out spin–orbit coupling."], "caution": "The crystal's structure or ground state is in some doubt; see the notes after the results.", "values": {"mean_charges_e": {"Y": 1.52, "Ir": -1.83, "Ga": -0.4}, "mean_basin_volumes_Å3": {"Y": 15.8, "Ir": 25.4, "Ga": 18.1}}, "structure": {"cell": {"a": 5.477, "c": 8.579}, "sites": [["Y", "4f", "1/3", "2/3", 0.0509], ["Ir", "2a", 0, 0, 0], ["Ga", "6h", 0.8347, 0.6694, 0.25]], "relaxed_in": "r²SCAN", "starting_structure": "a calculated one from the Alexandria database"}, "ground_state": {"method": "r²SCAN", "program": "our DFT code", "energy_above_hull_meV_per_atom": 47, "magnetic_order": "ferromagnetic", "kind_of_order_is_decided_in_this_method": false}, "notes_on_the_results": {"notes": ["The remaining notes are on the crystal's structure and ground state.", "Another structure of this formula, one from Alexandria in space group Cm, lies 11 meV per atom below the crystal.", "The magnetic order is undecided, since the lowest states are too close to rank with confidence. DFT often gives a metal weak moments that the real one lacks, so this one's may not be real."]}, "run_times": {"this_property": ["Our DFT code, r²SCAN single point with Bader charges (12 atoms, 486 k-points, spin-polarised): 59 s on 16 vCPUs (Intel Xeon)."]}}